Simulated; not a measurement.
{"formula": "LaMnSe3", "space_group": "Pnma", "property": "magnetic moments under pressure", "method": {"name": "r²SCAN, from cells of slightly less and more volume with the shape and atoms relaxed, at 0 K", "program": "dft", "known_error": "In our tests of r²SCAN on three strongly magnetic metals, the net moment's fall with pressure was within 12% of the measured one in two of them, but three times too small in YFe₂, and in 29 crystals whose d ln m/d ln V was 1 or more, another meta-GGA found no magnetic order in half, and typically differed by a factor of two in the rest."}, "notes": ["The remaining notes are on the crystal's structure and ground state.", "Without a U, r²SCAN can turn an insulating sulfide or selenide with moments into a metal, as r²SCAN did GaV₄S₈ in our tests, though most such metals had no gap in HSE06 either.", "r²SCAN can give a metal moments that are too large, or that the real one lacks, and can choose the wrong order."], "structure": {"cell": {"a": 8.207, "b": 4.077, "c": 13.888}, "sites": [["La", "4c", 0.095, 0.25, 0.1712], ["Mn", "4c", 0.3411, 0.25, 0.946], ["Se", "4c", 0.1917, 0.25, 0.7863], ["Se", "4c", 0.3461, 0.25, 0.5055], ["Se", "4c", 0.4808, 0.25, 0.1105]], "relaxed_in": "r²SCAN", "starting_structure": "a calculated one from the Open Quantum Materials Database"}, "values": {"log_moment_slope_with_log_volume": 0.43, "hydrostatic_bulk_modulus_GPa": 69.9}, "ground_state": {"method": "r²SCAN", "program": "dft", "energy_above_hull_meV_per_atom": 42, "magnetic_order": "ferromagnetic"}, "notes_on_the_results": {"notes": ["With 2% less and more volume (steps of 0.02 in ln V), and the shape and atoms relaxed, in the same magnetic order, the pressure changes by +1.46 and −1.33 GPa, which is a bulk modulus of 69.9 GPa. Each 1% of volume changes a by 0.37%, b by 0.36% and c by 0.27%.", "The integral of the spin density's size, which is 0.94 μB per atom, changes by −0.86% when squeezed and by +0.87% when stretched, so d ln m/d ln V is 0.43. The net moment doesn't change."]}, "run_times": {"this_property": ["r²SCAN relaxation in a fixed cell, 6 runs (20 atoms, 210 k-points, spin-polarised): from 59 s (2 steps) to 98 s (4 steps) on 16 vCPUs (AMD EPYC), summing to 8.4 min."]}}